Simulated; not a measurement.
{"formula": "RbBeScO3", "space_group": "P2_1/m", "property": "band gap", "method": {"name": "HSE06, without phonons or spin–orbit coupling, but for the values that name the coupling", "program": "dft", "known_error": "In our tests on crystals other than halides to which it gave 4 to 6 eV, HSE06 missed 14 measured band gaps by 0.4 eV on average, nearly always too narrow, and 28 edges of absorption by as much, either way."}, "notes": ["HSE06's band edges were sought on its k-mesh, at points where the ground state's bands lie at or near their edges, and where its own levels pointed to a narrower gap. So a place that symmetry doesn't fix is usually taken from those bands, and is only rough.", "Coordinates of k are in the reciprocal axes of the conventional cell."], "values": {"band_gap_eV": 5.79, "gap_type": "indirect", "valence_top_at": "near k = (0.01, 0.24, 0.47)", "conduction_bottom_at": "Γ", "least_direct_gap_eV": 5.88, "least_direct_gap_at": "Γ", "band_gap_with_spin_orbit_eV": 5.79}, "structure": {"cell": {"a": 7.567, "b": 3.162, "c": 7.595, "beta": 112}, "sites": [["Rb", "2e", 0.2385, 0.25, 0.2121], ["Be", "2e", 0.6063, 0.25, 0.0734], ["Sc", "2e", 0.1477, 0.25, 0.6636], ["O", "2e", 0.4543, 0.25, 0.8576], ["O", "2e", 0.8292, 0.25, 0.1425], ["O", "2e", 0.8557, 0.25, 0.5207]], "relaxed_in": "r²SCAN", "starting_structure": "a calculated one from the Alexandria database"}, "ground_state": {"method": "r²SCAN", "program": "dft", "energy_above_hull_meV_per_atom": 31, "band_gap_eV": 4.82, "magnetic_order": "none"}, "notes_on_the_results": {"notes": ["Spin–orbit coupling doesn't change the gap in r²SCAN on this structure, and so is taken not to change HSE06's."]}, "run_times": {"this_property": ["HSE06 single point with band energies (12 atoms, 48 k-points, bands at 7 k-points): 20 s on 16 vCPUs (Intel Xeon).", "r²SCAN+SOC single point with band energies (12 atoms, 63 k-points, with a search for the band edges over many further k-points): 10 s on 16 vCPUs (Intel Xeon).", "Together these used 8.0 vCPU-minutes.", "Of these, the runs added for a study of the band edges with spin–orbit coupling (methods run: r²SCAN+SOC) used 2.7 vCPU-minutes.", "A calculation may also rest on runs that weren't added for it."]}}